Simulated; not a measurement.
{"formula": "AgPb2PuO6", "space_group": "R3", "property": "effective masses", "method": {"name": "r²SCAN without spin–orbit coupling or phonons, as the bare bands' conductivity masses, averaged over each edge's carriers at 300 K", "program": "The DFT code and BoltzTraP2 26.3.1"}, "notes": ["A carrier's mass is the harmonic mean over directions.", "The distance to the next band is the least at one k-point, among the states within 0.1 eV of the edge.", "The moments are held in their order, which a real crystal may have lost at 300 K. Another order, even of nearly the same energy, can halve or double a heavy mass.", "Values are capped at 50 mₑ. A heavier mass is only rough, and the interpolation's noise can make it far too light.", "In reality an actinide's 5f bands are much changed by spin–orbit coupling and by correlation, which are left out, so the figures for any edge that is made of them are only a rough guide.", "The remaining notes are on the crystal's structure and ground state.", "A partly filled 5f shell has several states in r²SCAN, and a calculation can end in one that is up to 0.1 eV per atom above the lowest, with another gap and another ranking of the magnetic orders.", "r²SCAN puts the filled 5f levels of plutonium too high and the empty ones too low, so the real gap may be much wider than r²SCAN's, as it was by 1.5 to 2 eV in our tests of three dioxides.", "The ground state's two gaps alone don't show whether spin–orbit coupling has inverted the bands.", "With spin–orbit coupling a gap in r²SCAN is usually too narrow, unless the bands are inverted, so it needn't be nearer the real one than the gap without.", "r²SCAN can choose the wrong magnetic order, or give one to a crystal that really has none."], "caution": "Some of these results are doubtful; see the notes after them.", "values": {"electron_mass_mₑ": 18, "electron_masses_by_direction_mₑ": {"in the ab plane": 13, "along c": "over 50"}, "electron_density_of_states_mass_mₑ": 24, "effective_density_of_conduction_states_at_300_K_per_cm3": 2.9e+21, "distance_to_the_next_conduction_band_of_its_spin_eV": 0.01, "hole_mass_mₑ": 5.7, "hole_masses_by_direction_mₑ": {"in the ab plane": 4.6, "along c": 11}, "hole_density_of_states_mass_mₑ": 10, "effective_density_of_valence_states_at_300_K_per_cm3": 8.1e+20, "distance_to_the_next_valence_band_of_its_spin_eV": 0.02}, "structure": {"cell": {"a": 6.083, "c": 14.395}, "sites": [["Ag", "3a", 0, 0, 0], ["Pb", "3a", 0, 0, 0.2295], ["Pb", "3a", 0, 0, 0.7428], ["Pu", "3a", 0, 0, 0.5128], ["O", "9b", 0.0433, 0.7622, 0.5987], ["O", "9b", 0.0886, 0.3577, 0.106]], "relaxed_in": "r²SCAN", "starting_structure": "a calculated one from the Alexandria database"}, "ground_state": {"method": "r²SCAN", "program": "dft", "energy_above_hull_meV_per_atom": 83, "magnetic_order": "antiferromagnetic"}, "notes_on_the_results": {"notes": ["Electrons: 13.1 mₑ in the ab plane and 92 along c, with a harmonic mean of 18.4. Their density-of-states mass, with all bands and valleys, is 24.0 mₑ. At the edge's own wavevector, the next band of its spin lies 0.08 eV higher. Among the states within 0.1 eV of the edge, that vertical distance falls to about 0.01 eV.", "The gap of these bands, 1.34 eV, is well under HSE06's, 2.32, so their edges may be other states than the real ones, or have other shapes.", "The magnetic cell is twice as large as the crystal's primitive cell. That folds the bands, so the next band can be the same one, brought from another wavevector.", "The remaining notes are on the crystal's structure and ground state.", "The ground state's moments on plutonium are the spins alone, without the orbital moments that spin–orbit coupling brings. The real moments on plutonium, and their order, may be quite different, or they may vanish."], "on_the_method": {"known_error": "We have no test on magnets or on bands as narrow as its electrons' and holes', whose masses depend strongly on the functional, and whose real carriers often hop as small polarons."}}, "run_times": {"this_property": ["r²SCAN single point with band energies, 5 runs (20 atoms, 200 k-points, spin-polarised): from 79 s (bands at 2 k-points) to 6.1 min (bands at 320 k-points) on 16 vCPUs (Intel Xeon), summing to 16 min.", "BoltzTraP2, band interpolation and Boltzmann transport (20 atoms, 24 bands, 236 irreducible k-points): 6 s on 4 vCPUs (AMD EPYC).", "Together these used 4.4 vCPU-hours."]}}